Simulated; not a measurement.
{"formula": "Zr2GaGe3", "space_group": "Amm2", "property": "electric field gradients and quadrupole couplings", "method": {"name": "r²SCAN", "program": "dft", "known_error": "In our tests on 74 crystals, 83 quadrupole couplings of various elements lay typically 10% from the measured ones, and within 25% four times in five, though small ones can be far off."}, "notes": ["The gradients are for atoms at rest. Vzz is the tensor's principal value of largest size. A coupling is the size of eQVzz/h, for the isotope's tabulated quadrupole moment Q (Stone, IAEA, INDC(NDS)-0833, 2021). A site's number counts its element's sites in the structure's order."], "structure": {"cell": {"a": 3.78, "b": 3.82, "c": 15.059}, "sites": [["Zr", "2a", 0, 0, 0], ["Zr", "2b", 0.5, 0, 0.2042], ["Ga", "2a", 0, 0, 0.3519], ["Ge", "2a", 0, 0, 0.6625], ["Ge", "2b", 0.5, 0, 0.5407], ["Ge", "2b", 0.5, 0, 0.8523]], "relaxed_in": "r²SCAN", "starting_structure": "a guess, made by putting other elements into another crystal's structure, and relaxing or resizing it with learned potentials"}, "values": {"sites": {"Zr1": {"Vzz_1e21_V_per_m2": 0.79, "asymmetry": 0.35, "isotope": "91Zr", "quadrupole_coupling_size_MHz": 3.35, "highest_NQR_line_MHz": 0.983}, "Zr2": {"Vzz_1e21_V_per_m2": -1.97, "asymmetry": 0.13, "isotope": "91Zr", "quadrupole_coupling_size_MHz": 8.4, "highest_NQR_line_MHz": 2.51}, "Ga": {"Vzz_1e21_V_per_m2": -6.24, "asymmetry": 0.0, "Vzz_axis": "along c", "isotope": "69Ga", "quadrupole_coupling_size_MHz": 25.8, "highest_NQR_line_MHz": 12.9}, "Ge1": {"Vzz_1e21_V_per_m2": 14.0, "asymmetry": 0.48, "isotope": "73Ge", "quadrupole_coupling_size_MHz": 66.5, "highest_NQR_line_MHz": 10.9}, "Ge2": {"Vzz_1e21_V_per_m2": 15.3, "asymmetry": 0.49, "isotope": "73Ge", "quadrupole_coupling_size_MHz": 72.4, "highest_NQR_line_MHz": 11.8}, "Ge3": {"Vzz_1e21_V_per_m2": -7.95, "asymmetry": 0.04, "isotope": "73Ge", "quadrupole_coupling_size_MHz": 37.7, "highest_NQR_line_MHz": 6.28}}}, "ground_state": {"method": "r²SCAN", "program": "dft", "energy_above_hull_meV_per_atom": 0, "magnetic_order": "none"}, "notes_on_the_results": {"notes": ["By Löwdin's projections, Ga's p orbital along the axis of Vzz holds 0.85 electrons, and the two across it 0.65 each on average. These counts move charge from anions to cations, so they compare only between sites with like neighbours, and to about 0.03 electron. In our tests such counts followed large changes of a gradient, but not always those of about 10%.", "At Zr1, Zr2, Ge1, Ge2 and Ge3, a coarser mesh of k-points may change the gradient by up to a quarter, or by 0.04 × 10²¹ V/m² where it is small."]}, "run_times": {"this_property": ["r²SCAN single point with electric field gradients (6 atoms, 3,528 k-points): 24 s on 16 vCPUs (AMD EPYC).", "r²SCAN single point with electric field gradients (6 atoms, 1,728 k-points): 55 s on 4 vCPUs (AMD EPYC).", "r²SCAN single point (6 atoms, 800 k-points): 38 s on 4 vCPUs (AMD EPYC).", "Together these used 13 vCPU-minutes."]}}